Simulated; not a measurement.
{"formula": "Ti3Hg", "space_group": "Pm-3m", "property": "magnetic ground state among collinear orders", "method": {"name": "r²SCAN", "program": "dft", "known_error": "On metals with no moment on V to Ni or in an f shell in our tests, it told rightly whether a magnet has a net moment or is an antiferromagnet in 4 of 7, gave moments to 7 of 18 that have no magnetic order, and made weak magnets' moments several times too large. Its competing phases and elements may have used any of our builds. Put on one zero, their energies agreed within 0.13 meV per atom in nine of ten, but about one magnetic run in fifty ended in another state."}, "notes": ["The moments are spins alone, and a site's is that within a sphere whose radius is about 0.4 of its atom's shortest bond.", "The polarisation is averaged over about 0.1 eV.", "A real form can lie above another if it is made at high pressure or temperature. DFT can also misrank two forms, as r²SCAN puts rutile above anatase, and hcp Co above bcc.", "r²SCAN can give a metal moments that are too large, or that the real one lacks, and can choose the wrong order."], "caution": "Some of these results are doubtful; see the notes after them.", "values": {"magnetic_order": "ferromagnetic", "kind_of_order_is_decided_in_this_method": true, "net_moment_μB_per_formula_unit": 4.12, "magnetisation_T": 0.67, "site_moments_μB": {"Ti": 1.13}, "spin_polarisation_at_fermi_level_percent": 67, "with_spin_orbit": {"sizes_of_spin_moments_μB": {"Ti": 1.14}, "net_spin_moment_μB_per_formula_unit": 4.15}, "without_it_on_the_same_k_points": {"sizes_of_spin_moments_μB": {"Ti": 1.14}, "net_spin_moment_μB_per_formula_unit": 4.13}, "list_of_orders": [{"order": "parallel spins", "energy_meV_per_magnetic_atom": 0}, {"order": "spins opposed in 1/4 of the Ti–Ti pairs at 2.94 Å", "energy_meV_per_magnetic_atom": 23}, {"order": "spins opposed in 1/3 of the Ti–Ti pairs at 2.94 Å", "energy_meV_per_magnetic_atom": 29}, {"order": "spins opposed in all of the Ti–Ti pairs at 2.94 Å (0.8 μB on only 2/3 of the Ti)", "energy_meV_per_magnetic_atom": 43}]}, "structure": {"cell": {"a": 4.16}, "sites": [["Ti", "3c", 0, 0.5, 0.5], ["Hg", "1a", 0, 0, 0]], "relaxed_in": "r²SCAN", "starting_structure": "a calculated one from the Materials Project"}, "ground_state": {"method": "r²SCAN", "program": "dft", "energy_above_hull_meV_per_atom": 35}, "notes_on_the_results": {"notes": ["The values with spin–orbit coupling rest on a further run, with no atom moved and the spins started along c. All the others leave it out. A first run with the coupling lost most or all of the spin moments, or their order, so the values with it are from a repeat, which started from larger moments and ended lower in energy.", "By their coarse meshes of k-points, the list's energies can be several meV off.", "The crystal lies 35 meV per atom above another structure of this formula, a measured one (COD 1523041) in space group Pm-3n.", "This is the lowest state found from seven collinear starts. The list's distances and energies, per Ti, are from rougher runs with fewer k-points, on the structure relaxed from parallel spins. With the two compared states relaxed and with the full k-points, the best other state of short period (spins opposed in 1/3 of the pairs at 2.94 Å) lies 26 meV per Ti higher. An order that turns over less often, as with two layers up and two down, or unevenly, as with one spin in four, lies closer to parallel spins, at +23 meV per Ti in the rougher runs, but isn't counted as the best other state. The list leaves out further states, from +51 up."]}}